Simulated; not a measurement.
{"series": "A radical breaks one of a surface atom's bonds (the etchant: H; the surface: Si₀.₅Ge₀.₅(100)-(2×1), with one F on each dimer atom; the site: 3; the atom's end groups at first: F; the atom that the radical attacks: the reacting one; the kind of bond: one to the solid; the earlier steps' gas: F₂)", "what_changes": "the number of earlier steps on that atom, and where an atom has unlike bonds the one that breaks", "about": "These values are gathered from the members' own records, and the series may have further members that aren't given here. A pair of members is compared in the methods that have both. The methods disagree on it if two put it in opposite orders, each by more than any stated margin, and it's otherwise too close to tell if one is within that margin. Signs are counted likewise. A percentage is null where the mean size is within the margin. Agreement between methods doesn't show that they're right.", "quantities": [{"quantity": "the reaction energy, in eV", "methods_and_checks": [{"for": ["0, (*Si)₂(*SiF)GeF, bond to *Si (a back bond)", "1, (*Si)₂GeF₂, bond to *Si (a back bond)", "2, (*Si)GeF₃, bond to *Si (a back bond)"], "about": "Plane-wave PAW DFT on slabs in the DFT code, with no zero-point terms. A learned potential proposed the structures, r²SCAN+rVV10 converged them, and any other method is a single point on those. For five abstractions of H from silanes and germane by H or Br atoms in the gas, whose measured activation energies are 0.03 to 0.22 eV, r²SCAN+rVV10 and HSE06-D3(BJ) gave no barrier, and CCSD(T) on r²SCAN+rVV10's paths was 67% too low, so all missed our mark. The highest step of one atom's removal didn't predict the measured activation energies of eight whole etches of Si and SiO₂, and missed our mark. Three of those, all by halogens or their atoms, had a stage for which no path to a stable product was found, and the other five were off by 0.8 eV on average (about 80%). RPBE has no dispersion term, so can put a state that dispersion binds, as it does a large adsorbed molecule, far too high. The methods' agreement is therefore also counted without it."}, {"for": ["0, (*Si)₂(*SiF)GeF, bond to *SiF (a dimer bond)"], "about": "Plane-wave PAW DFT on slabs in the DFT code, with no zero-point terms. A learned potential proposed the structures, r²SCAN+rVV10 converged them, and any other method is a single point on those. For five abstractions of H from silanes and germane by H or Br atoms in the gas, whose measured activation energies are 0.03 to 0.22 eV, r²SCAN+rVV10 and HSE06-D3(BJ) gave no barrier, and CCSD(T) on r²SCAN+rVV10's paths was 67% too low, so all missed our mark. The highest step of one atom's removal didn't predict the measured activation energies of eight whole etches of Si and SiO₂, and missed our mark. Three of those, all by halogens or their atoms, had a stage for which no path to a stable product was found, and the other five were off by 0.8 eV on average (about 80%). RPBE has no dispersion term, so can put a state that dispersion binds, as it does a large adsorbed molecule, far too high. The methods' agreement is therefore also counted without it. A value “on a cluster” is a hybrid's on the slab, corrected to the named method on a cluster that is cut from it, and so isn't independent of that hybrid's."}], "members": [{"member": "0, (*Si)₂(*SiF)GeF, bond to *Si (a back bond)", "note": "Other bonds changed too, so its value isn't this step's. A search for the etchant's first reaction there has a record of its own."}, {"member": "0, (*Si)₂(*SiF)GeF, bond to *SiF (a dimer bond)", "note": "Its own record lists a doubt. A search for the etchant's first reaction there has a record of its own.", "r²SCAN+rVV10": -1.44, "HSE06-D3(BJ)": -1.33, "rev-vdW-DF2": -1.48, "RPBE": -1.09, "ωB97M-V on a cluster": -1.35}, {"member": "1, (*Si)₂GeF₂, bond to *Si (a back bond)", "note": "Its own record lists a doubt. A search for the etchant's first reaction there has a record of its own. It's to the lowest product found. The first search's product gives -1.22 eV in r²SCAN+rVV10.", "r²SCAN+rVV10": -1.32, "HSE06-D3(BJ)": -1.22, "rev-vdW-DF2": -1.42, "RPBE": -1.21}, {"member": "2, (*Si)GeF₃, bond to *Si (a back bond)", "note": "Its own record lists a doubt. Earlier steps left its group in a pit, and the value includes the relief of any strain there.", "r²SCAN+rVV10": -1.15, "HSE06-D3(BJ)": -1.24, "rev-vdW-DF2": -1.43, "RPBE": -2.29}], "agreement": {"margin": 0.03, "all methods but RPBE and ωB97M-V on a cluster": {"on_each_member's_sign": {"agree": 3, "disagree": 0}, "on_each_pair's_order": {"agree": 2, "disagree": 0, "too_close_to_tell": 1}}, "all methods": {"on_each_member's_sign": {"agree": 3, "disagree": 0}, "on_each_pair's_order": {"agree": 0, "disagree": 3}}, "HSE06-D3(BJ) against r²SCAN+rVV10": {"on_each_member's_sign": {"agree": 3, "disagree": 0}, "on_each_pair's_order": {"agree": 2, "disagree": 0, "too_close_to_tell": 1}, "mean_difference": 0.04, "mean_absolute_difference_as_percent_of_the_mean_size": 7.7, "mean_absolute_difference_in_changes_between_members_as_percent_of_their_mean_size": 69.0}, "rev-vdW-DF2 against r²SCAN+rVV10": {"on_each_member's_sign": {"agree": 3, "disagree": 0}, "on_each_pair's_order": {"agree": 2, "disagree": 0, "too_close_to_tell": 1}, "mean_difference": -0.14, "mean_absolute_difference_as_percent_of_the_mean_size": 10.7, "mean_absolute_difference_in_changes_between_members_as_percent_of_their_mean_size": 82.8}, "RPBE against r²SCAN+rVV10": {"on_each_member's_sign": {"agree": 3, "disagree": 0}, "on_each_pair's_order": {"agree": 0, "disagree": 3}, "mean_difference": -0.227, "mean_absolute_difference_as_percent_of_the_mean_size": 40.9, "mean_absolute_difference_in_changes_between_members_as_percent_of_their_mean_size": 513.8}}}]}